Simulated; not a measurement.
{"formula": "Ag2CdGeTe4", "space_group": "I-4", "property": "second-order optical susceptibility", "method": {"name": "r²SCAN perturbation theory to third order, for the electrons at low frequency with the ions held, on the structure from r²SCAN+rVV10", "program": "The DFT code, with our own scripts for the figures over directions", "known_error": "The error of these figures isn't known, since our tests against measurement counted no such run."}, "notes": ["The response has local fields but no excitons, and keeps r²SCAN's own gap, which is about 0.4 eV on its k-mesh, though a mesh can miss the band edges.", "If spin–orbit coupling, which this response leaves out, makes the real gap narrower than r²SCAN's is without it, the electrons' response is probably larger, and if it closes or inverts the gap these values don't hold.", "The remaining notes are on the crystal's structure and ground state.", "The ground state's two gaps alone don't show whether spin–orbit coupling has inverted the bands.", "r²SCAN+rVV10 puts Cu's and Ag's filled d levels too high, so such a compound's gap is typically 0.6 to 1.1 eV too narrow, and can close.", "With spin–orbit coupling a gap in r²SCAN+rVV10 is usually too narrow, unless the bands are inverted, so it needn't be nearer the real one than the gap without."], "caution": "Some of these results are doubtful; see the notes after them.", "structure": {"cell": {"a": 6.387, "c": 12.422}, "sites": [["Ag", "2a", 0, 0, 0], ["Ag", "2c", 0, 0.5, 0.25], ["Cd", "2b", 0, 0, 0.5], ["Ge", "2d", 0, 0.5, 0.75], ["Te", "8g", 0.2334, 0.2579, 0.8699]], "relaxed_in": "r²SCAN+rVV10", "starting_structure": "a calculated one, made by putting other elements into a structure from the Materials Project or the Crystallography Open Database and relaxing it with the learned potential PET-OMat"}, "values": {"powder_d_pm_per_V": null, "largest_d_with_pump_and_harmonic_polarised_alike_pm_per_V": null}, "ground_state": {"method": "r²SCAN+rVV10", "program": "dft", "energy_above_hull_meV_per_atom": 6, "magnetic_order": "none"}, "notes_on_the_results": {"notes": ["This run failed a check, so its figures are only in these notes, as calculated, and aren't given as values. In r²SCAN+rVV10 the least direct gap is only 0.36 eV, under our limit of 0.7 eV, below which a response of third order depends strongly on the gap, and may not be converged.", "d = χ⁽²⁾/2 in pm/V, with x, y and z along a, b and c: d₁₄ = −446, d₃₁ = −79.5, and symmetry gives the rest.", "Kurtz and Perry's root mean square over orientations, as for a powder, is 383 pm/V. With the pump and its harmonic polarised alike, d reaches 523 pm/V, at θ = 55° from z and φ = 40° from x.", "The electrons' refractive index at low frequency is 3.393 for light polarised across c and 3.475 along it. Miller's ratio, the powder's d over the cube of the mean susceptibility of 10.7, is 0.313 pm/V. The run bounds its own numerical error at 0.72 pm/V in an entry of d."]}, "run_times": {"this_property": ["r²SCAN DFPT Raman tensors and χ⁽²⁾ with their ground state (8 atoms, 4×4×4 k-mesh, 7×7×7 k-mesh for the density and further k-points of its own for the field's response): 37 min on 16 vCPUs (AMD EPYC)."]}}